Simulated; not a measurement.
{"formula": "Sr3Au4In7", "space_group": "C2/m", "property": "plasma frequency and Fermi velocity", "method": {"name": "r²SCAN", "program": "The DFT code and BoltzTraP2 26.3.1", "known_error": "In our tests on 28 metals, its plasma frequencies missed the measured ones by 13% in the median and were mostly too high, most of all in the magnets Fe and FeSn, at 1.7 and 2.6 times the measured."}, "notes": ["BoltzTraP2 interpolated the bands from 3333 irreducible k-points. The sums over the Fermi surface are at 300 K, without spin–orbit coupling. The plasma frequency is Drude's, unscreened. All electrons are taken to have one mean free path λ, which isn't calculated. Correlations that make electrons heavier are left out."], "values": {"plasma_frequency_eV": 3.95, "rms_fermi_velocity_1e5_m_per_s": 5.95, "resistivity_times_mean_free_path_1e-16_ohm_m2": 20.7, "lowest_plasma_frequency_eV": 3.0, "highest_plasma_frequency_eV": 4.94, "resistivity_times_mean_free_path_along_best_axis_1e-16_ohm_m2": 13.5, "resistivity_times_mean_free_path_along_worst_axis_1e-16_ohm_m2": 34.5}, "structure": {"cell": {"a": 17.37, "b": 4.653, "c": 10.581, "beta": 125.13}, "sites": [["Sr", "2a", 0, 0, 0], ["Sr", "4i", 0.307, 0, 0.3019], ["Au", "4i", 0.1238, 0, 0.8443], ["Au", "4i", 0.3396, 0, 0.7251], ["In", "2c", 0, 0, 0.5], ["In", "4i", 0.1575, 0, 0.4253], ["In", "4i", 0.3222, 0, 0.9722], ["In", "4i", 0.4962, 0, 0.7087]], "relaxed_in": "r²SCAN", "starting_structure": "a calculated one from the Alexandria database"}, "ground_state": {"method": "r²SCAN", "program": "dft", "energy_above_hull_meV_per_atom": 12, "magnetic_order": "none"}, "notes_on_the_results": {"notes": ["The plasma frequency is 4.94 eV along b, 3.66 at 7° from the normal to the bc plane and 3.00 at 7° from c, with a root mean square of 3.95. On their own k-mesh, these sums have 0.42 states per eV and atom at the Fermi level.", "The resistivity times λ is 13.5 × 10⁻¹⁶ Ω m² along b, 24.0 at 5° from the normal to the bc plane and 34.5 at 5° from c, with a harmonic mean of 20.7."]}, "run_times": {"this_property": ["r²SCAN single point with band energies, 12 runs (14 atoms, 135 k-points): from 22 s (bands at 69 k-points) to 78 s (bands at 1,111 k-points) on 16 vCPUs (AMD EPYC), summing to 11 min.", "BoltzTraP2, band interpolation and Boltzmann transport, 4 runs (14 atoms, 8 bands): from 4 s (69 irreducible k-points) to 13 s (1,256 irreducible k-points) on 4 vCPUs (AMD EPYC), summing to 29 s.", "BoltzTraP2, band interpolation and Boltzmann transport (14 atoms, 8 bands, 3,333 irreducible k-points): 26 s on 32 vCPUs (Intel Xeon).", "Together these used 3.3 vCPU-hours."]}}